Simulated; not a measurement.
{"formula": "Sc2Cr2Ge2C", "space_group": "I4/mmm", "property": "relaxed structure and formation energy", "method": {"name": "r²SCAN", "program": "dft", "known_error": "On magnetic metals in our tests, it missed measured formation enthalpies by 0.08 eV per atom and volumes by 2% on average. Its competing phases and elements may have used any of our builds. Put on one zero, their energies agreed within 0.13 meV per atom in nine of ten, but about one magnetic run in fifty ended in another state."}, "notes": ["A learned potential took the relaxation's first steps, and DFT finished it. No distortion of lower symmetry was looked for, except any that an order of spins or orbitals brings, so the crystal may be unstable against one.", "The hull is built from a list of measured and predicted phases of these elements, in the same method. Most of those were relaxed by a learned potential and then loosely by DFT, which in a few left the potential's cell as it was.", "In our tests the cohesive energies of 22 transition metals missed by 0.4 eV per atom on average, and a compound carries its elements' errors in proportion.", "The states at the Fermi level are averaged over about 0.1 eV.", "Our list of phases has no other structure of this formula, so none was compared.", "r²SCAN puts the magnetic metals Cr, Fe and Co too low in energy beside many of their compounds, so one that has been made can seem unstable, most of all where that element is among its competing phases. In our tests, the formation energies of CoSb, Co₂P, Zr₂Co, HfCo₂, FeGe, FeSi and Cr₃Si lay about 0.1 to 0.2 eV per atom above measured ones, but those of Pt's alloys with Cr or Fe (CrPt₃, FePt, FePt₃ and Fe₃Pt) lay about as far below.", "r²SCAN can give a metal moments that are too large, or that the real one lacks, and can choose the wrong order."], "caution": "Some of these results are doubtful; see the notes after them.", "structure": {"cell": {"a": 3.978, "c": 13.846}, "sites": [["Sc", "4e", 0, 0, 0.1635], ["Cr", "4c", 0, 0.5, 0], ["Ge", "4e", 0, 0, 0.3682], ["C", "2a", 0, 0, 0]], "relaxed_in": "r²SCAN", "before_relaxation": {"source": "a calculated one from the Alexandria database", "space_group": "I4/mmm", "cell": {"a": 3.905, "c": 13.768}, "sites": [["Sc", "4e", 0, 0, 0.1652], ["Cr", "4c", 0, 0.5, 0], ["Ge", "4e", 0, 0, 0.3744], ["C", "2a", 0, 0, 0]]}}, "values": {"formation_energy_eV_per_atom": -0.558, "energy_above_hull_meV_per_atom": 0, "cohesive_energy_eV_per_atom": 4.9, "band_gap_eV": 0.0, "states_at_fermi_level_per_eV_per_atom": 0.57, "unenhanced_sommerfeld_coefficient_mJ_per_K2_per_mol_of_atoms": 1.35, "density_g_per_cm3": 5.32, "volume_Å3_per_atom": 15.65, "magnetic_order": "antiferromagnetic", "kind_of_order_is_decided_in_this_method": true, "net_moment_μB_per_formula_unit": 0.0, "dimensions_of_bonding": 3, "is_polar": false, "nearest_neighbours_Å": {"Cr–C": 1.99, "Sc–C": 2.26, "Cr–Ge": 2.7}, "neighbours": {"Sc": "1 C at 2.26 Å, 5 Ge (1 at 2.83 and 4 at 2.85 Å), 4 Cr at 3.01 Å and 4 Sc at 3.69 Å", "Cr": "2 C at 1.99 Å (180° apart), 4 Ge at 2.70 Å, 4 Cr at 2.81 Å and 4 Sc at 3.01 Å", "Ge": "4 Cr at 2.70 Å and 5 Sc (1 at 2.83 and 4 at 2.85 Å)", "C": "4 Cr at 1.99 Å and 2 Sc at 2.26 Å [CCr₄Sc₂ octahedron]"}, "shortest_distances_of_other_pairs_Å": {"Ge–Ge": 3.65}, "lowest_mixture_of_other_formulas": [{"formula": "Sc7Cr5Ge9", "space_group": "Fmmm", "share_of_atoms": 0.667, "formation_energy_eV_per_atom": -0.636, "structure_is_from": "the Materials Project"}, {"formula": "Sc2Cr2C3", "space_group": "C2/m", "share_of_atoms": 0.222, "formation_energy_eV_per_atom": -0.442, "structure_is_by_analogy": true}, {"formula": "Cr3C2", "space_group": "Pnma", "share_of_atoms": 0.106, "formation_energy_eV_per_atom": -0.004, "structure_is_from": "the Materials Project"}, {"formula": "C", "share_of_atoms": 0.005}], "energy_above_that_mixture_meV_per_atom": -36}, "notes_on_the_results": {"notes": ["The formation energy is relative to hcp Sc (ferromagnetic in r²SCAN, unlike the real metal; the moments lower that metal by about 40 meV per Sc atom), antiferromagnetic bcc Cr, diamond Ge and graphite.", "The relaxed crystal is itself among the listed phases, one from Alexandria.", "In its magnetic order, a distortion shifts atoms by up to 0.03 Å, which is averaged out in the structure that is given."]}, "run_times": {"relaxation_and_ground_state": ["The learned potential PET-OMat, first guess at the structure, which DFT may not use (7 atoms): 10 s on 4 vCPUs (AMD EPYC).", "r²SCAN single point, 9 runs: from 8 s (7 atoms, 400 k-points, light settings) to 39 s (14 atoms, 196 k-points, spin-polarised, light settings) on 4 vCPUs (AMD EPYC), summing to 2.7 min.", "r²SCAN single point, 7 runs (spin-polarised): from 9 s (14 atoms, 200 k-points, light settings) to 91 s (28 atoms, 245 k-points) on 16 vCPUs (AMD EPYC), summing to 3.7 min.", "r²SCAN relaxation, 4 runs (spin-polarised): from 14 s (7 atoms, 400 k-points, 8 steps) to 2.0 min (28 atoms, 96 k-points, 8 steps) on 16 vCPUs (AMD EPYC), summing to 3.3 min.", "r²SCAN relaxation (7 atoms, 400 k-points, 7 steps): 19 s on 4 vCPUs (AMD EPYC).", "r²SCAN single point with band energies (28 atoms, 245 k-points, bands at 168 k-points, spin-polarised): 2.7 min on 16 vCPUs (AMD EPYC).", "Together these used 2.8 vCPU-hours."]}}